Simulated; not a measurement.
{"fragment": "SiF3", "formula": "SiF3", "covered_by": "Si*, 18 in the cell, or 16.4 a nm²", "face": "Ir(211)", "about": "Part of a network of reactions for the thermal atomic layer deposition of Ir on itself. The slab was cut from the crystal at rev-vdW-DF2's lattice (a = 3.859 Å), and is 8.5 Å thick, with its lowest 50% of atoms held. It has (111) terraces three atoms wide, between (100) steps. In rev-vdW-DF2's tests of this slab with Cl, CO and an adatom, a finer k-mesh than the energies' moved an energy of adsorption by up to 0.008 eV (0.4%), a wider cell (where the site was the same) by 0.009 eV (0.5%), and more held layers by 0.02 eV (1.2%), where the percentages are of those energies' mean size.", "method": "Plane-wave PAW DFT in our DFT code. rev-vdW-DF2 made the structures and vibrations, from starts that learned potentials proposed, and r²SCAN+rVV10, optB88-vdW and RPBE are single points on those structures. optB88-vdW is close kin to rev-vdW-DF2, so their agreement shows little. RPBE has no dispersion, so it binds large fragments too weakly, to the slab and to each other. A star marks what is adsorbed. Energies are electronic, with no zero-point energy unless they say so. PET-MAD ran with D3 dispersion. The slab is Ir72, with its lowest 36 atoms held, in a cell of 1.09 nm² by 27.5 Å, with a dipole correction. Its k-mesh is 2×2 shifted for structures and 3×3 shifted for energies, which are extrapolated from a Gaussian smearing of 0.2 eV. Each energy had a search for lower electronic states. rev-vdW-DF2's also tested for a magnet, and the other methods have spin only where it found one. In a bond or a structure the slab's atoms are marked (s) and the layer's (l), and z is from the slab's highest atom under the layer alone. Atoms count as bonded within 1.22 times the sum of their covalent radii plus 0.1 Å, and hollows of different stacking aren't told apart. Wavenumbers are with the slab held still, so by the reduced mass the stretch of a bond to one of its atoms is too low, by up to about half where that atom is much the lighter. The layer is held still too, so the stretch of a heavy atom's bond to one of its light atoms can be several times too low. The layer serves as the surface. Its atoms stay near their places in the lowest arrangement found in which all touch the slab, and none of the slab's moves by over about 1.8 Å. Each energy is taken against that layer alone. Whatever the equation names is added to the whole layer. Whether such a layer would form, or last at a process's temperature, isn't tested here.", "the_layer_alone_in_rev-vdW-DF2": {"copies_by_their_bonds": {"Si to 5 Ir": 6, "Si to 3 Ir": 5, "Si to 2 Ir": 4, "Si to 1 Ir": 3}, "contacts_of_bonding_length_between_copies": {"Si–Si": 30}}, "known_errors": ["Against 9 binding energies of H, O and small molecules on Ru, Rh and Ir, derived from measurements, the mean absolute error was 0.33 eV (29% of the mean size) in rev-vdW-DF2, 0.49 (43%) in r²SCAN+rVV10, 0.33 (29%) in optB88-vdW and 0.29 (25%) in RPBE. In rev-vdW-DF2, all of them were too strong. RPBE's error is mostly that of NH₃ and two alkanes, which it binds too weakly or not at all. In rev-vdW-DF2, 7 differences between them of over 0.2 eV (0.61 on average) were 25% off, and 100% had the right sign. So rev-vdW-DF2 missed our pass mark (0.2 eV and 25%, with differences under 50% off and 85% right in sign). Trends between faces are barely tested. No measured case had a halogen, a precursor or a large ligand, or was on Mo or a compound.", "That check is of clean faces. Among spectators only two values were checked, water's binding among O on Ru and CO's barrier to burning among O on Rh (with 0.44 of a layer, against the measured 0.5), and the mean absolute error was 0.18 eV (20% of the mean size) in rev-vdW-DF2, 0.33 (37%) in r²SCAN+rVV10, 0.18 (21%) in optB88-vdW and 0.27 (30%) in RPBE. These are too few for a pass.", "A lower arrangement may exist. A fragment that is no step's reactant has seldom had such a start.", "Of 161 random states and tops on covered faces, a search twice as long from another seed found one lower by over 0.1 eV for 29 (18%), by 1.12 eV at most, and only a higher one for 25. It found one for 1 of the 2 that had none.", "In 14 random cases with no spin in the narrower cells, VASP's r²SCAN+rVV10 gave the saddles' heights over their two ends within 0.008 eV of this program's on average (1.0% of their mean size), and 0.04 eV at worst."], "search": "The learned potential PET-MAD relaxed 112 starts, and then 64 changes to the lowest. Another learned potential relaxed the lowest again, with more starts. DFT relaxed 5 of the proposed structures.", "reaction": "3 HF(g) + SiH4(g) → SiF3* + 3.5 H2(g)", "its_energy_eV": {"covered": {"rev-vdW-DF2": -4.67, "r²SCAN+rVV10": -5.06, "optB88-vdW": -4.84, "RPBE": -3.8, "range": "1.26 eV, 27% of their mean size (0.39 eV without RPBE)", "signs": "agree"}, "clean": {"rev-vdW-DF2": -5.24, "r²SCAN+rVV10": -5.75, "optB88-vdW": -5.41, "RPBE": -4.38}}, "rise_from_the_clean_face_eV": {"rev-vdW-DF2": 0.57, "r²SCAN+rVV10": 0.7, "optB88-vdW": 0.57, "RPBE": 0.58, "range": "0.13 eV, 21% of their mean size (0.13 eV without RPBE)", "signs": "agree"}, "in_rev-vdW-DF2": {"bonded": "Si to 1 Si", "bonded_on_the_clean_face": "Si to 1 Ir", "bonds_to_the_slab_Å": {"Si2–Si(l)": [2.34]}, "own_bonds_Å": {"F1–Si2": 1.59, "Si2–F3": 1.6, "Si2–F4": 1.6}, "bader_charge_e": -0.2, "bader_charges_e": {"F1": -0.84, "Si2": 2.36, "F3": -0.85, "F4": -0.86}, "work_function_eV": {"the_layer_alone": 4.72, "with_it": 4.96}, "wavenumbers_cm-1": "29 38 44 141 144 159 286 298 432 789 898 907", "structure_Å": "F1 0.00 0.00 4.93; Si2 0.38 0.89 3.66; F3 -0.53 2.20 3.73; F4 1.89 1.35 3.87; Si(l) -0.08 -0.30 1.70"}, "doubts": ["Some of these results are doubtful; see the notes after them."], "notes_on_the_results": {"doubts": ["SiF3* moves an atom of the slab or the layer by 1.6 Å, so it doesn't simply lie on the face as that was cut.", "The layer itself may not last. In rev-vdW-DF2 a structure of it in which a copy rose out of contact with the slab lay 0.56 eV lower, and was set aside."]}, "run_times": ["a search for a fragment's layers with the learned potential PET-MAD (98 atoms): 3,565 s on 16 vCPUs (AMD EPYC).", "anneals by molecular dynamics, and relaxations with a learned potential, and not DFT (90 atoms): 182 s on one shared H100.", "relaxations with a learned potential, and not DFT, 2 runs (90 to 94 atoms): 1 to 32 s each on one shared H100.", "rev-vdW-DF2 relaxation of a slab in our DFT code, 10 runs (90 to 94 atoms): 164 to 612 s each on 16 vCPUs (AMD EPYC, Intel Xeon).", "rev-vdW-DF2 single point on a slab in our DFT code, with a search for lower electronic states, 4 runs (90 to 94 atoms): 64 to 910 s each on 16 vCPUs (AMD EPYC, Intel Xeon).", "a search for a fragment's poses with the learned potential PET-MAD (94 atoms): 1,031 s on 16 vCPUs (Intel Xeon).", "r²SCAN+rVV10 single point on a slab in our DFT code, with a search for lower electronic states, 2 runs (90 to 94 atoms): 254 to 432 s each on 16 vCPUs (AMD EPYC, Intel Xeon).", "optB88-vdW single point on a slab in our DFT code, with a search for lower electronic states, 2 runs (90 to 94 atoms): 69 to 93 s each on 16 vCPUs (AMD EPYC).", "RPBE single point on a slab in our DFT code, with a search for lower electronic states, 2 runs (90 to 94 atoms): 56 to 63 s each on 16 vCPUs (AMD EPYC).", "rev-vdW-DF2 force constants of an adsorbate by finite differences in our DFT code (94 atoms): 691 s on 16 vCPUs (AMD EPYC)."]}